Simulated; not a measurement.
{"formula": "Cs2KAl3F12", "space_group": "R-3m", "property": "large polarons", "method": {"name": "r²SCAN, by Fröhlich's model and Feynman's solution of it, from the band masses, the Born charges and the vibrations at Γ", "program": "dft", "known_error": "In our tests on six simple semiconductors and halides, the electrons' coupling lay within 20% of the value that follows from measurements in five (listed by Devreese, arXiv:cond-mat/0004497) and was half of it in CuCl (whose measured phonon we took from memory), and holes, edges of d or f bands and compounds of Pb, Bi or Po weren't tested."}, "notes": ["Masses are in electron masses, at the polar phonons' energy from each band edge, and α is the Fröhlich coupling. The model leaves out short-range forces, which can trap a carrier whatever its α.", "Here k is in the reciprocal vectors of the cell that is given.", "The remaining notes are on the crystal's structure and ground state.", "The gap of a halide in r²SCAN is typically 25 to 35% too narrow, by our tests."], "caution": "Some of these results are doubtful; see the notes after them.", "structure": {"cell": {"a": 7.07, "c": 18.76}, "sites": [["Cs", "6c", 0, 0, 0.3829], ["K", "3a", 0, 0, 0], ["Al", "9d", 0.5, 0, 0.5], ["F", "18h", 0.1244, 0.8756, 0.1597], ["F", "18h", 0.1541, 0.8459, 0.7402]], "relaxed_in": "r²SCAN", "starting_structure": "a calculated one from the Materials Cloud three-dimensional crystals database, as copied in the data set Massive Atomic Diversity"}, "values": {"electron_frohlich_coupling": 5.2, "electron_polaron_binding_meV": 200, "electron_polaron_mass_m_e": 2.2, "hole_frohlich_coupling": 28.4, "hole_polaron_binding_meV": null, "hole_polaron_mass_m_e": null, "mean_longitudinal_polar_phonon_meV": 36}, "ground_state": {"method": "r²SCAN", "program": "dft", "energy_above_hull_meV_per_atom": 0, "magnetic_order": "none"}, "notes_on_the_results": {"notes": ["ε∞ is 2.04 and ε₀ is 6.87, and 1/ε∞ − 1/ε₀, as a mean over directions, is 0.343. The longitudinal polar modes that screen most lie between 9 and 93 meV. One mean stands for them only roughly.", "Electrons, at Γ: the conductivity mass is 0.49, and α uses ⟨√m⟩² = 0.50. Summed over the polar modes, α is 5.20, and with a mean phonon of 36 meV the length √(ħ/2mω) is 14.7 Å. The polaron is bound by 200 meV, and its mass is 2.2.", "Holes, at the zone-boundary point k = (0, 0, 1.5): the conductivity mass is 14, and α uses ⟨√m⟩² = 15, over 3 bands. Summed over the polar modes, α is 28.43, and with a mean phonon of 36 meV the length √(ħ/2mω) is 2.7 Å. The polaron is bound by 3150 meV, and its mass is 200000. The bands' mixing, which is left out, would make the polaron heavier. By direction and band, the masses run from about 4.9 to 30 or more, so one mass stands for them only roughly. The polaron's binding and mass count as no value, since so strongly coupled a carrier may well trap itself and hop, which a large polaron's model doesn't describe."]}, "run_times": {"this_property": ["r²SCAN DFPT Γ-point phonons, permittivity and Born charges with their ground state (18 atoms, 50 k-points, further k-points of its own for the field's response): 32 s on 16 vCPUs (AMD EPYC).", "r²SCAN single point with band energies, 2 runs (18 atoms, 50 k-points, bands at 56 k-points): 8 to 10 s each on 16 vCPUs (AMD EPYC).", "Together these used 13 vCPU-minutes."]}}